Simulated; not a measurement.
{"formula": "YZnSn2", "space_group": "P4/nmm", "property": "dilute substitutional solute", "of": {"solute": "Sb"}, "method": {"name": "r²SCAN supercell, relaxed in a fixed cell and corrected for its strain", "program": "dft", "known_error": "In pure non-magnetic metals, plain r²SCAN missed 22 measured heats of solution by 0.13 eV on average and up to 0.5, 32 changes of volume by 0.6 Å³ and up to 3.8, with transition metals' the worst, and 18 bindings with a vacancy by 0.07 eV and up to 0.2, and all three heats at saturation were 0.3 to 0.7 eV too high; no compound was checked."}, "notes": ["One atom of Sb took the place of one of Sn or Zn or Y in a supercell of 48 atoms that repeats every 9.7 Å, and the atoms were relaxed in the fixed cell. Each of four unlike sites was calculated.", "An element's sites are numbered in the order in which the structure lists them.", "The values leave out spin–orbit coupling.", "The remaining notes are on the crystal's structure and ground state.", "r²SCAN puts grey tin, the reference for Sn, about 0.1 eV per atom too far below white tin, the metal (against the real difference in Mehl et al., arXiv:2010.07168). So a metal's formation energy can be about 0.1 eV too high for each Sn atom, as our fit to measured intermetallics also finds, with a wide scatter. That changes its energy above the hull only where elemental Sn is a competing phase."], "values": {"replaces": "Sn", "site": ["Sn", "2b", 0.75, 0.25, 0.5], "heat_of_solution_from_its_element_eV": -0.46, "chemical_potential_of_the_replaced_atom_for_that_heat_from_its_element_eV": 0.0, "heat_of_solution_at_saturation_eV": 0.37, "change_of_volume_Å3_per_solute_atom": 1.0}, "structure": {"origin_choice": 2, "cell": {"a": 4.334, "c": 9.9}, "sites": [["Y", "2c", 0.25, 0.25, 0.2497], ["Zn", "2a", 0.75, 0.25, 0], ["Sn", "2b", 0.75, 0.25, 0.5], ["Sn", "2c", 0.25, 0.25, 0.8224]], "relaxed_in": "r²SCAN", "starting_structure": "a calculated one from the Materials Project"}, "ground_state": {"method": "r²SCAN", "program": "dft", "energy_above_hull_meV_per_atom": 32, "magnetic_order": "none"}, "notes_on_the_results": {"notes": ["Its heat of solution on Sn1 is −0.46 eV, counted from rhombohedral Sb (space group R-3m), so dissolving it gives off heat. By these energies the host lies above a mixture of other phases, and so can't grow in equilibrium. The conditions that those would set stand in for its growth, and of them the one that favours the solute most is taken, with a chemical potential, counted from the element at 0 K, of 0.00 eV for Sn, in equilibrium with elemental Sn. The heat would be −0.28 eV on Sn2, 0.67 eV on Zn and 1.18 eV on Y, in the growth that favours each. So those differences needn't be site preferences. The Sb prefers the site of Sn1 to that of Zn by 1.13 eV where the host is grown poorest in Sn or Zn, and the site of Sn1 to that of Zn by 1.18 eV where it is poorest in Y. At saturation the heat on Sn1 is 0.37 eV, with chemical potentials, counted from the elements at 0 K, of −0.83 eV for Sb and 0.00 eV for Sn, in equilibrium with elemental Sn, solid YZnSn from the Materials Project, solid YSb from the Materials Project and solid Y₂Zn₁₇ from the Materials Project. The higher the heat at saturation, the less dissolves. The host lies 32 meV per atom above its competing phases of other formulas, and is taken as level with them for the chemical potentials, which is a convention: setting them by the host and some of those phases could move a heat by many times that much.", "With the Sb on Sn1, relaxing moves the nearest atoms: 4 Sn by 0.02 Å outwards; 4 Y by 0.05 Å inwards on average. The Sb stays on the site, and as nearest neighbours has 4 Sn at 3.09 Å and 4 Y at 3.21 to 3.27 Å. By the cell's stress and the host's bulk modulus, each atom of Sb would swell the crystal by 1.0 Å³, or 4% of a mean atom's volume. The solute is set against the supercell relaxed without it, which lies 0.02 eV above the undistorted crystal. This state has no moments, and no run started with one on the solute.", "On Sn2 the Sb would change the volume by +0.8 Å³, and has 4 Zn at 2.79 to 2.82 Å and 4 Y at 3.17 to 3.20 Å. On Zn it would change the volume by +8.8 Å³, and has 4 Zn at 2.92 to 3.05 Å, 4 Sn at 3.13 to 3.19 Å and 4 Y at 3.29 to 3.33 Å. On Y it would change the volume by +12.6 Å³, ends 0.89 Å off the site, and has 5 Sn at 2.86 to 3.31 Å.", "No site between the atoms was calculated. Each cell was relaxed again after the Sb had been pushed 0.3 Å off its place, so that no symmetry could hold it. That gained no more than 0.02 eV. A lower form may still have been missed. Zero-point motion and the entropy of vibrations are left out."]}, "run_times": {"this_property": ["Choice of a supercell: 2 s on 16 vCPUs (AMD EPYC).", "r²SCAN single point, 11 runs: from 23 s (8 atoms, 864 k-points) to 4.7 min (48 atoms, 144 k-points) on 16 vCPUs (AMD EPYC), summing to 30 min.", "r²SCAN relaxation in a fixed cell, 12 runs (48 atoms, 18 k-points): from 50 s (4 steps) to 5.1 min (8 steps) on 16 vCPUs (AMD EPYC), summing to 20 min.", "Together these used 13 vCPU-hours.", "Its runs, timed or not, include those on the perfect crystal, but not any shared ones behind its elements' energies and its competing phases."]}}